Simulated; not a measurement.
{"material": "amorphous Ta₀.₆P₀.₄O₂.₅ on Si", "family": "amorphous insulators on silicon, germanium and other cubic channels", "design": {"channel": "Si", "host": "Ta", "guest": "P", "share": 0.4, "nitrogen": 0}, "what": "one periodic stack of amorphous Ta₀.₆P₀.₄O₂.₅ and Si(001), with two interfaces", "formula": "Ta19O96P13Si88", "method": "A stack is periodic, with two abrupt interfaces on Si(001), and has no native oxide, interlayer, hydrogen or fixed charge. The insulator has just enough extra anions to take the electrons of the faces' cut bonds. The insulator was melted and quenched between the faces by the learned potential PET-MAD, with every mass set to 25 u, under restraints that keep the channel whole, its back bonds free of anions, the anions apart and the film unpolarised. Then r²SCAN relaxed it for up to about eight steps at one k-point, with the channel's inner planes held, and lined up the two sides by the potentials at their atoms. The insulator's edges are medians over 6 cells of the glass alone, which PET-MAD quenched and r²SCAN relaxed. They are from PBE0 with 1/ε∞ of exact exchange, in one snapshot of PET-MAD's zero-point and 300 K vibrations. The channel's edges are HSE06's at r²SCAN's lattice, with the valence edge raised as spin–orbit coupling raises r²SCAN's. The code is our DFT code, but for the channel's lattice and spin–orbit shift and the glass's ε∞, which are VASP's.", "check_against_measurements": {"summary": "This method failed its check, against internal photoemission from one group on 12 channels and photoemission from seven groups on silicon. Between channels, a change in the insulator's conduction edge over the channel's valence edge was 0.68 eV off (root mean square), where 0.5 was allowed and predicting no change gives 0.70. A change of insulator was 0.69 eV off for electrons, against 0.64, and 0.87 for holes, against 0.92. Without silica, both were about twice as far off as predicting no change. Against internal photoemission, the conduction edges of insulators other than silica lay 0.5 eV too low on silicon, on average, and 0.5 eV too high on germanium. Barriers for holes were 0.7 eV too high on average, and Al₂O₃'s and HfO₂'s on silicon 0.9 to 2.3 eV too high. Nine of the alloy channels weren't compared, SiGe among them. The channel's gap, which the barrier for electrons subtracts, is unchecked, as are the density, the permittivity and the bonds.", "properties": {}}, "caveats": ["The potential feels no long-range field, and it sets where the ions near the interface end up, and so the interface's dipole. Melting eight pairs again in r²SCAN moved their mean barriers by up to 0.7 eV, and the standard errors leave that out.", "A stack has a gap if r²SCAN gives it over 0.3 eV at its one k-point. The others are averaged in, and the mean is unsound if they are the majority.", "By our own rule, a cell is partly crystallised if its cations' strongest Bragg peak is over half a perfect crystal's. Glassy ones have 0.15 to 0.4 of it, and some lie between.", "The hybrid's gaps of these glasses can miss those of real films by about 2 eV either way. Silica's is 9.9 eV against a measured 8.9 (Afanas'ev and Stesmans, 2000)."], "against_photoemission": "This very pair wasn't compared. In the check's Ta₂O₅ on Si, the barrier for holes is 0.53 eV above one group's measured value. This design may miss by another amount.", "this_stack": {"electron_barrier_ev": 1.813, "hole_barrier_ev": 3.376, "r2scan_gap_at_one_k_point_ev": 0.609}, "mean_of_all_stacks": {"electron_barrier_ev": 1.195, "hole_barrier_ev": 3.993, "percent_with_a_gap": 60.0}, "partly_crystallised": false, "strongest_bragg_peak_of_the_cations": 0.216, "mean_atom_of_the_channel_faces": {"bonds_to_insulator_anions": 2.125, "bonds_to_insulator_cations": 0.0, "bonds_along_the_face": 0.0, "share_with_under_four_bonds": 0.0}, "largest_force_left_ev_angstrom": 0.145, "quench_ps": 13.8, "structure_from_learned_potential": {"lattice_angstrom": [[10.88, 0.0, 0.0], [0.0, 10.88, 0.0], [0.0, 0.0, 32.836]], "sites_fractional": [["Si", 0.0307, 0.0207, 0.413], ["Si", 0.2273, 0.2365, 0.4107], ["Si", 0.9734, 0.4796, 0.4099], ["Si", 0.2796, 0.7802, 0.4087], ["Si", 0.4851, 0.9834, 0.4086], ["Si", 0.776, 0.2633, 0.4241], ["Si", 0.5112, 0.5246, 0.4175], ["Si", 0.7079, 0.7434, 0.415], ["Si", 0.1182, 0.3748, 0.3695], ["Si", 0.3741, 0.1299, 0.3716], ["Si", 0.1291, 0.8797, 0.3699], ["Si", 0.3775, 0.6243, 0.3713], ["Si", 0.6244, 0.3713, 0.3801], ["Si", 0.8724, 0.1228, 0.3765], ["Si", 0.6179, 0.873, 0.3668], ["Si", 0.8647, 0.6345, 0.3758], ["Si", 0.9937, 0.2447, 0.3311], ["Si", 0.2533, 0.0036, 0.3296], ["Si", 0.9975, 0.7497, 0.3326], ["Si", 0.2489, 0.5, 0.3312], ["Si", 0.5042, 0.2545, 0.3332], ["Si", 0.752, 0.0015, 0.3319], ["Si", 0.4962, 0.7461, 0.3283], ["Si", 0.7463, 0.4989, 0.3342], ["Si", 0.125, 0.125, 0.2899], ["Si", 0.375, 0.375, 0.2899], ["Si", 0.125, 0.625, 0.2899], ["Si", 0.375, 0.875, 0.2899], ["Si", 0.625, 0.125, 0.2899], ["Si", 0.875, 0.375, 0.2899], ["Si", 0.625, 0.625, 0.2899], ["Si", 0.875, 0.875, 0.2899], ["Si", 0.0, 0.0, 0.2485], ["Si", 0.25, 0.25, 0.2485], ["Si", 0.0, 0.5, 0.2485], ["Si", 0.25, 0.75, 0.2485], ["Si", 0.5, 0.0, 0.2485], ["Si", 0.75, 0.25, 0.2485], ["Si", 0.5, 0.5, 0.2485], ["Si", 0.75, 0.75, 0.2485], ["Si", 0.125, 0.375, 0.2071], ["Si", 0.375, 0.125, 0.2071], ["Si", 0.125, 0.875, 0.2071], ["Si", 0.375, 0.625, 0.2071], ["Si", 0.625, 0.375, 0.2071], ["Si", 0.875, 0.125, 0.2071], ["Si", 0.625, 0.875, 0.2071], ["Si", 0.875, 0.625, 0.2071], ["Si", 0.0, 0.25, 0.1657], ["Si", 0.25, 0.0, 0.1657], ["Si", 0.0, 0.75, 0.1657], ["Si", 0.25, 0.5, 0.1657], ["Si", 0.5, 0.25, 0.1657], ["Si", 0.75, 0.0, 0.1657], ["Si", 0.5, 0.75, 0.1657], ["Si", 0.75, 0.5, 0.1657], ["Si", 0.125, 0.125, 0.1242], ["Si", 0.375, 0.375, 0.1242], ["Si", 0.125, 0.625, 0.1242], ["Si", 0.375, 0.875, 0.1242], ["Si", 0.625, 0.125, 0.1242], ["Si", 0.875, 0.375, 0.1242], ["Si", 0.625, 0.625, 0.1242], ["Si", 0.875, 0.875, 0.1242], ["Si", 0.0023, 0.9977, 0.0806], ["Si", 0.2583, 0.2411, 0.0828], ["Si", 0.9989, 0.5007, 0.0854], ["Si", 0.2508, 0.7496, 0.085], ["Si", 0.5033, 0.007, 0.0781], ["Si", 0.7507, 0.25, 0.0832], ["Si", 0.5049, 0.4993, 0.0837], ["Si", 0.7539, 0.7495, 0.081], ["Si", 0.1367, 0.3792, 0.049], ["Si", 0.3752, 0.1345, 0.0319], ["Si", 0.1258, 0.8592, 0.0408], ["Si", 0.3836, 0.6315, 0.0455], ["Si", 0.6343, 0.3821, 0.0433], ["Si", 0.8809, 0.1346, 0.0407], ["Si", 0.6376, 0.8818, 0.0376], ["Si", 0.87, 0.6085, 0.0415], ["Si", 0.9959, 0.2893, 0.0066], ["Si", 0.2722, 0.9607, 0.9999], ["Si", 0.0364, 0.6899, 0.0019], ["Si", 0.2563, 0.5054, 0.0081], ["Si", 0.3929, 0.2758, 0.9715], ["Si", 0.763, 0.0148, 0.9956], ["Si", 0.4864, 0.7684, 0.0028], ["Si", 0.7684, 0.4483, 0.9921], ["Ta", 0.7458, 0.4803, 0.5788], ["O", 0.7601, 0.986, 0.78], ["O", 0.7532, 0.4635, 0.6368], ["Ta", 0.8783, 0.0004, 0.8237], ["O", 0.5567, 0.0608, 0.6216], ["O", 0.4876, 0.3211, 0.5212], ["O", 0.8926, 0.574, 0.7758], ["O", 0.7023, 0.8867, 0.5957], ["O", 0.8594, 0.8476, 0.7202], ["O", 0.1468, 0.5644, 0.5971], ["O", 0.5244, 0.2651, 0.944], ["O", 0.9984, 0.4623, 0.647], ["O", 0.8513, 0.9561, 0.9612], ["Ta", 0.2907, 0.6256, 0.8358], ["O", 0.9141, 0.4099, 0.9928], ["Ta", 0.6925, 0.8707, 0.7442], ["O", 0.9103, 0.6966, 0.8827], ["O", 0.1048, 0.9934, 0.5249], ["O", 0.434, 0.8389, 0.6717], ["P", 0.4806, 0.8655, 0.8207], ["Ta", 0.5734, 0.9005, 0.6421], ["O", 0.7407, 0.3236, 0.9602], ["O", 0.9692, 0.6848, 0.6306], ["O", 0.9743, 0.738, 0.9605], ["O", 0.7265, 0.6615, 0.5825], ["O", 0.1772, 0.2246, 0.7372], ["O", 0.9857, 0.1968, 0.525], ["O", 0.9949, 0.1192, 0.7553], ["O", 0.1087, 0.7666, 0.5276], ["O", 0.2903, 0.225, 0.9408], ["O", 0.4124, 0.3272, 0.8669], ["O", 0.4931, 0.5833, 0.83], ["O", 0.2037, 0.5136, 0.5054], ["P", 0.2962, 0.3372, 0.8453], ["O", 0.5737, 0.7888, 0.8513], ["O", 0.9528, 0.7306, 0.4758], ["O", 0.2924, 0.8645, 0.8978], ["O", 0.1067, 0.6495, 0.8267], ["O", 0.2312, 0.2774, 0.527], ["Ta", 0.6441, 0.9528, 0.4932], ["O", 0.1286, 0.1304, 0.424], ["O", 0.4339, 0.4841, 0.4567], ["O", 0.9136, 0.9396, 0.6453], ["O", 0.3846, 0.8676, 0.9869], ["O", 0.0457, 0.134, 0.6806], ["O", 0.4717, 0.9922, 0.8343], ["O", 0.2958, 0.611, 0.8875], ["Ta", 0.3287, 0.3977, 0.4979], ["O", 0.3816, 0.8819, 0.4232], ["O", 0.7223, 0.5524, 0.9577], ["P", 0.6495, 0.6557, 0.9371], ["O", 0.2522, 0.9905, 0.7694], ["P", 0.0207, 0.5613, 0.6115], ["O", 0.1983, 0.9907, 0.957], ["O", 0.7656, 0.2192, 0.4713], ["O", 0.7176, 0.8411, 0.4517], ["O", 0.7056, 0.6808, 0.746], ["O", 0.5676, 0.0329, 0.4466], ["Ta", 0.8614, 0.4034, 0.677], ["O", 0.3846, 0.6806, 0.7248], ["O", 0.8435, 0.2421, 0.6551], ["O", 0.2761, 0.4535, 0.8184], ["O", 0.7139, 0.1955, 0.9008], ["Ta", 0.1341, 0.2194, 0.9142], ["O", 0.9746, 0.323, 0.717], ["O", 0.7036, 0.7686, 0.6593], ["P", 0.3304, 0.7827, 0.7017], ["O", 0.6148, 0.6305, 0.4274], ["O", 0.0801, 0.1465, 0.6014], ["Ta", 0.1125, 0.6488, 0.486], ["O", 0.4811, 0.9353, 0.5154], ["P", 0.1932, 0.9435, 0.9111], ["Ta", 0.1499, 0.14, 0.5489], ["O", 0.9554, 0.2083, 0.8963], ["O", 0.6687, 0.7998, 0.5262], ["O", 0.2208, 0.7244, 0.4501], ["O", 0.8242, 0.1689, 0.8366], ["O", 0.3636, 0.7842, 0.8185], ["O", 0.351, 0.4184, 0.9803], ["O", 0.9152, 0.8204, 0.8083], ["Ta", 0.9344, 0.6665, 0.8272], ["O", 0.923, 0.521, 0.5786], ["O", 0.6429, 0.5026, 0.5271], ["O", 0.8807, 0.8126, 0.5553], ["O", 0.7839, 0.3259, 0.5548], ["O", 0.0601, 0.896, 0.9063], ["O", 0.7251, 0.7697, 0.9322], ["Ta", 0.9756, 0.8755, 0.5073], ["O", 0.6031, 0.6039, 0.8961], ["O", 0.26, 0.2251, 0.8182], ["O", 0.836, 0.9399, 0.8742], ["O", 0.6628, 0.1051, 0.9692], ["P", 0.6594, 0.2238, 0.9435], ["O", 0.4092, 0.5156, 0.54], ["Ta", 0.4782, 0.0193, 0.5667], ["O", 0.8746, 0.3754, 0.4232], ["P", 0.5262, 0.4397, 0.5449], ["O", 0.8259, 0.3849, 0.8691], ["O", 0.7298, 0.6286, 0.8321], ["O", 0.8225, 0.9945, 0.5065], ["P", 0.6022, 0.6463, 0.8483], ["O", 0.1826, 0.0723, 0.8887], ["O", 0.9971, 0.9521, 0.4543], ["P", 0.836, 0.2522, 0.8747], ["Ta", 0.8166, 0.1741, 0.5285], ["O", 0.3193, 0.0831, 0.5652], ["O", 0.1501, 0.5968, 0.988], ["O", 0.5494, 0.8482, 0.7785], ["P", 0.7443, 0.79, 0.5651], ["O", 0.8444, 0.1039, 0.5838], ["O", 0.4656, 0.8696, 0.5947], ["O", 0.0622, 0.2362, 0.9662], ["O", 0.6289, 0.9538, 0.7002], ["P", 0.0464, 0.2021, 0.7211], ["Ta", 0.1643, 0.1107, 0.7866], ["Ta", 0.9351, 0.1078, 0.6316], ["O", 0.5694, 0.4178, 0.589], ["P", 0.8054, 0.5842, 0.7394], ["O", 0.8831, 0.6148, 0.7001], ["Ta", 0.8682, 0.7817, 0.6677], ["Ta", 0.8987, 0.8354, 0.9199], ["O", 0.5346, 0.685, 0.9628], ["O", 0.0409, 0.5275, 0.4496], ["O", 0.6333, 0.0891, 0.5357], ["O", 0.2849, 0.3012, 0.45], ["O", 0.0455, 0.0331, 0.8237], ["O", 0.7592, 0.4557, 0.7259], ["O", 0.1773, 0.3416, 0.8766]]}, "structure_after_r2scan": {"lattice_angstrom": [[10.88, 0.0, 0.0], [0.0, 10.88, 0.0], [0.0, 0.0, 32.836]], "sites_fractional": [["Si", 0.0308, 0.0196, 0.4119], ["Si", 0.2236, 0.234, 0.4101], ["Si", 0.9732, 0.4771, 0.4094], ["Si", 0.2812, 0.7794, 0.4082], ["Si", 0.4839, 0.9821, 0.4074], ["Si", 0.7768, 0.2639, 0.4227], ["Si", 0.5105, 0.5234, 0.4168], ["Si", 0.7066, 0.7389, 0.4132], ["Si", 0.1164, 0.373, 0.3691], ["Si", 0.3731, 0.1302, 0.3718], ["Si", 0.1295, 0.878, 0.37], ["Si", 0.3765, 0.6228, 0.3714], ["Si", 0.6241, 0.3706, 0.3804], ["Si", 0.8725, 0.1221, 0.3765], ["Si", 0.6175, 0.8716, 0.3663], ["Si", 0.8654, 0.6327, 0.3761], ["Si", 0.9931, 0.2436, 0.3305], ["Si", 0.2531, 0.0028, 0.3296], ["Si", 0.997, 0.7485, 0.3325], ["Si", 0.2479, 0.4988, 0.331], ["Si", 0.504, 0.2541, 0.333], ["Si", 0.7516, 0.001, 0.3315], ["Si", 0.4948, 0.7448, 0.328], ["Si", 0.7464, 0.4984, 0.3341], ["Si", 0.125, 0.125, 0.2899], ["Si", 0.375, 0.375, 0.2899], ["Si", 0.125, 0.625, 0.2899], ["Si", 0.375, 0.875, 0.2899], ["Si", 0.625, 0.125, 0.2899], ["Si", 0.875, 0.375, 0.2899], ["Si", 0.625, 0.625, 0.2899], ["Si", 0.875, 0.875, 0.2899], ["Si", 0.0, 0.0, 0.2485], ["Si", 0.25, 0.25, 0.2485], ["Si", 0.0, 0.5, 0.2485], ["Si", 0.25, 0.75, 0.2485], ["Si", 0.5, 0.0, 0.2485], ["Si", 0.75, 0.25, 0.2485], ["Si", 0.5, 0.5, 0.2485], ["Si", 0.75, 0.75, 0.2485], ["Si", 0.125, 0.375, 0.2071], ["Si", 0.375, 0.125, 0.2071], ["Si", 0.125, 0.875, 0.2071], ["Si", 0.375, 0.625, 0.2071], ["Si", 0.625, 0.375, 0.2071], ["Si", 0.875, 0.125, 0.2071], ["Si", 0.625, 0.875, 0.2071], ["Si", 0.875, 0.625, 0.2071], ["Si", 0.0, 0.25, 0.1657], ["Si", 0.25, 0.0, 0.1657], ["Si", 0.0, 0.75, 0.1657], ["Si", 0.25, 0.5, 0.1657], ["Si", 0.5, 0.25, 0.1657], ["Si", 0.75, 0.0, 0.1657], ["Si", 0.5, 0.75, 0.1657], ["Si", 0.75, 0.5, 0.1657], ["Si", 0.125, 0.125, 0.1242], ["Si", 0.375, 0.375, 0.1242], ["Si", 0.125, 0.625, 0.1242], ["Si", 0.375, 0.875, 0.1242], ["Si", 0.625, 0.125, 0.1242], ["Si", 0.875, 0.375, 0.1242], ["Si", 0.625, 0.625, 0.1242], ["Si", 0.875, 0.875, 0.1242], ["Si", 0.9996, 0.9969, 0.0803], ["Si", 0.2539, 0.2404, 0.0824], ["Si", 0.0026, 0.4963, 0.0874], ["Si", 0.2486, 0.7481, 0.0847], ["Si", 0.5009, 0.0059, 0.0777], ["Si", 0.7523, 0.2534, 0.0823], ["Si", 0.5046, 0.5017, 0.0826], ["Si", 0.7496, 0.7526, 0.083], ["Si", 0.1246, 0.3699, 0.0475], ["Si", 0.3595, 0.1232, 0.0317], ["Si", 0.1116, 0.847, 0.0407], ["Si", 0.3735, 0.6228, 0.0445], ["Si", 0.6839, 0.4359, 0.0482], ["Si", 0.872, 0.1287, 0.0389], ["Si", 0.6311, 0.8744, 0.0374], ["Si", 0.8559, 0.5968, 0.0491], ["Si", 0.9789, 0.2861, 0.0043], ["Si", 0.2598, 0.9474, 0.001], ["Si", 0.0155, 0.6726, 0.0036], ["Si", 0.244, 0.4951, 0.0074], ["Si", 0.367, 0.2583, 0.9701], ["Si", 0.7547, 0.0024, 0.9944], ["Si", 0.4776, 0.7603, 0.0034], ["Si", 0.7465, 0.4248, 0.9827], ["Ta", 0.7469, 0.4733, 0.5758], ["O", 0.737, 0.9577, 0.78], ["O", 0.7518, 0.4533, 0.634], ["Ta", 0.8617, 0.9746, 0.8212], ["O", 0.5495, 0.0443, 0.6205], ["O", 0.4839, 0.3183, 0.5211], ["O", 0.867, 0.5508, 0.7749], ["O", 0.703, 0.8771, 0.5952], ["O", 0.8464, 0.8301, 0.721], ["O", 0.1474, 0.5587, 0.5993], ["O", 0.5004, 0.2416, 0.9432], ["O", 0.9953, 0.4494, 0.6461], ["O", 0.8403, 0.941, 0.9597], ["Ta", 0.2688, 0.5987, 0.8299], ["O", 0.8941, 0.4044, 0.9881], ["Ta", 0.6751, 0.8495, 0.7402], ["O", 0.8962, 0.6762, 0.8817], ["O", 0.1092, 0.9882, 0.5204], ["O", 0.4379, 0.8011, 0.67], ["P", 0.4523, 0.8426, 0.8132], ["Ta", 0.568, 0.8826, 0.6386], ["O", 0.7161, 0.3037, 0.9546], ["O", 0.9644, 0.6719, 0.6309], ["O", 0.9431, 0.7114, 0.9628], ["O", 0.7319, 0.6547, 0.5808], ["O", 0.172, 0.2137, 0.7369], ["O", 0.9838, 0.1888, 0.5238], ["O", 0.9865, 0.1087, 0.7502], ["O", 0.109, 0.7634, 0.5262], ["O", 0.2629, 0.2126, 0.9389], ["O", 0.3869, 0.3065, 0.8679], ["O", 0.4723, 0.56, 0.8278], ["O", 0.2032, 0.5096, 0.5072], ["P", 0.276, 0.3102, 0.8431], ["O", 0.5449, 0.7718, 0.846], ["O", 0.9534, 0.7225, 0.4753], ["O", 0.2896, 0.8581, 0.8988], ["O", 0.084, 0.6188, 0.8225], ["O", 0.2307, 0.2712, 0.5259], ["Ta", 0.6438, 0.945, 0.4909], ["O", 0.1273, 0.1279, 0.4257], ["O", 0.4333, 0.4827, 0.4566], ["O", 0.9104, 0.93, 0.6468], ["O", 0.3761, 0.8596, 0.9874], ["O", 0.0499, 0.1355, 0.6768], ["O", 0.4365, 0.9694, 0.826], ["O", 0.2697, 0.5953, 0.8817], ["Ta", 0.3277, 0.3945, 0.4966], ["O", 0.3827, 0.8804, 0.4235], ["O", 0.7107, 0.5418, 0.9528], ["P", 0.6311, 0.646, 0.9344], ["O", 0.2308, 0.9644, 0.7625], ["P", 0.0194, 0.5503, 0.6114], ["O", 0.1874, 0.9774, 0.9577], ["O", 0.7637, 0.2142, 0.4699], ["O", 0.7203, 0.8356, 0.4507], ["O", 0.6865, 0.6593, 0.7422], ["O", 0.5665, 0.0301, 0.4461], ["Ta", 0.8547, 0.3893, 0.6743], ["O", 0.3207, 0.6681, 0.72], ["O", 0.8404, 0.2277, 0.6541], ["O", 0.2589, 0.4236, 0.8149], ["O", 0.6856, 0.1676, 0.8979], ["Ta", 0.1073, 0.2013, 0.9117], ["O", 0.9724, 0.3187, 0.716], ["O", 0.7014, 0.7553, 0.6582], ["P", 0.307, 0.7573, 0.6865], ["O", 0.6142, 0.6283, 0.4281], ["O", 0.08, 0.1287, 0.5988], ["Ta", 0.117, 0.6432, 0.4849], ["O", 0.4812, 0.9234, 0.5134], ["P", 0.1822, 0.9246, 0.9127], ["Ta", 0.1505, 0.1317, 0.5462], ["O", 0.9267, 0.1904, 0.8945], ["O", 0.6707, 0.7933, 0.5251], ["O", 0.2255, 0.7214, 0.4501], ["O", 0.8001, 0.1419, 0.8341], ["O", 0.3374, 0.7576, 0.8121], ["O", 0.3359, 0.404, 0.9793], ["O", 0.898, 0.7953, 0.8077], ["Ta", 0.9131, 0.6401, 0.8256], ["O", 0.9261, 0.5113, 0.5773], ["O", 0.6419, 0.4965, 0.5256], ["O", 0.8831, 0.8108, 0.5545], ["O", 0.7836, 0.3184, 0.5531], ["O", 0.0563, 0.8589, 0.9105], ["O", 0.707, 0.759, 0.9281], ["Ta", 0.9762, 0.8692, 0.5048], ["O", 0.5734, 0.5958, 0.8948], ["O", 0.2481, 0.1939, 0.8174], ["O", 0.8341, 0.9211, 0.8738], ["O", 0.6467, 0.0877, 0.9689], ["P", 0.634, 0.199, 0.9404], ["O", 0.4088, 0.5145, 0.5397], ["Ta", 0.4768, 0.0078, 0.5641], ["O", 0.8753, 0.3761, 0.4262], ["P", 0.5239, 0.4375, 0.5441], ["O", 0.7905, 0.3591, 0.8657], ["O", 0.7073, 0.6124, 0.8324], ["O", 0.8206, 0.9888, 0.5054], ["P", 0.577, 0.6303, 0.8459], ["O", 0.1513, 0.0488, 0.8894], ["O", 0.9922, 0.9463, 0.4523], ["P", 0.8079, 0.2271, 0.8713], ["Ta", 0.8156, 0.167, 0.5258], ["O", 0.3202, 0.0737, 0.5633], ["O", 0.1327, 0.5848, 0.9887], ["O", 0.5247, 0.8233, 0.7723], ["P", 0.7475, 0.7838, 0.5635], ["O", 0.8435, 0.0964, 0.5823], ["O", 0.4631, 0.854, 0.5921], ["O", 0.0377, 0.2287, 0.9634], ["O", 0.6164, 0.9409, 0.6978], ["P", 0.0431, 0.1974, 0.7182], ["Ta", 0.1517, 0.0875, 0.7819], ["Ta", 0.9346, 0.0952, 0.6293], ["O", 0.5694, 0.4161, 0.5879], ["P", 0.7885, 0.5648, 0.7363], ["O", 0.8738, 0.5987, 0.6996], ["Ta", 0.8651, 0.7704, 0.6675], ["Ta", 0.8871, 0.8127, 0.9194], ["O", 0.5241, 0.6733, 0.9635], ["O", 0.0501, 0.5235, 0.4478], ["O", 0.631, 0.0793, 0.5354], ["O", 0.2822, 0.3014, 0.4491], ["O", 0.0269, 0.0132, 0.8184], ["O", 0.7452, 0.4366, 0.7218], ["O", 0.1513, 0.3164, 0.872]]}, "definitions": "The barrier for holes is the channel's valence edge less the insulator's, and that for electrons is the insulator's conduction edge less the channel's. By our own rule, the glass's valence edge passes over one filled level for every 20 anions, which in oxides usually puts it 0.2 to 0.7 eV under the highest, and with nitrogen can put it further. Its conduction edge passes over up to as many empty levels that are spread over fewer than ten atoms.", "run_times": ["r²SCAN and HSE06 on the channel's crystal in our DFT code (8 atoms): 26 s on 16 vCPUs (Intel Xeon).", "melt, quench and vibrations of the glass with PET-MAD, 6 runs (105 atoms): 2,458 to 2,575 s each on 4 vCPUs (AMD EPYC).", "r²SCAN relaxation of the glass in our DFT code, 6 runs (105 atoms): 384 to 1,016 s each on 16 vCPUs (AMD EPYC, Intel Xeon).", "levels of the glass in our DFT code, once with HSE06 and twice with dielectric-dependent PBE0, 6 runs (105 atoms): 274 to 601 s each on 16 vCPUs (AMD EPYC, Intel Xeon).", "melt and quench of the insulator on the channel with PET-MAD, 10 runs (216 atoms): 609 to 1,135 s each on 16 vCPUs (AMD EPYC, Intel Xeon).", "r²SCAN relaxation of the stack in our DFT code, 10 runs (216 atoms): 138 to 379 s each on 16 vCPUs (AMD EPYC, Intel Xeon)."]}